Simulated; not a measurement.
{"formula": "Pt2AuZn3", "space_group": "P4/mmm", "property": "orbital make-up of the electronic states", "method": {"name": "r²SCAN, with Löwdin's projections of the states", "program": "our DFT code", "known_error": "In our tests on 61 crystals, our DFT code and VASP agreed within 0.05 eV on a centre and 1 point on a share nine times in ten, but another choice of orbitals often changes a share by 10 to 60% of itself, and typically moves a centre by 0.1 eV, or by 0.3 for an early metal's d and 0.7 for a metal's p."}, "notes": ["Our DFT code projects the states on free atoms' orbitals, made orthogonal by Löwdin's method, and our own script averages over energy, so counts and shares are approximate.", "A shell's centre is the mean energy of the middle 80% of its filled states, over all its element's atoms, and its marks are the means around their 10% and 90% points. Its count includes its share of the bonds, so a formally empty shell has one too.", "In our tests against measurement (in arXiv:1505.05245 and arXiv:2007.11150), r²SCAN put the d states of Zn and Cd 1.6 to 3.2 eV too high.", "Energies are from the Fermi level, and states are counted down to −12 eV, or −17 for Zn 3d. A shell may have gaps between its marks, so its centre is a mean and needn't be a level. Weight in a distant band can pull a mark far out, and the centre too.", "Densities of states are of both spins, and are converged to about 5%, except beside narrow peaks and in dips. Those at the Fermi level are averaged over about 0.1 eV, so beside a steep edge they take in its tail.", "These states are calculated without spin–orbit coupling, which would split Au 5d and Pt 5d."], "caution": "Some of these results are doubtful; see the notes after them.", "values": {"filled_shells": {"Pt 5d": {"electrons_per_atom": 9.3, "centre_eV": -3.58, "lower_mark_eV": -6.3, "upper_mark_eV": -1.9}, "Au 5d": {"electrons_per_atom": 9.8, "centre_eV": -5.24, "lower_mark_eV": -7.3, "upper_mark_eV": -3.6}, "Zn 3d": {"electrons_per_atom": 10.0, "centre_eV": -7.69, "lower_mark_eV": -8.2, "upper_mark_eV": -6.6}}, "states_at_the_fermi_level_per_eV_per_atom": 0.25, "mean_states_per_eV_per_atom_in_ranges_from_the_fermi_level": {"−1.5 to 0 eV": 0.26, "−0.3 to 0 eV": 0.24, "0 to 0.3 eV": 0.25, "0 to 1.5 eV": 0.28}, "shares_at_the_fermi_level_percent": {"Pt 5d": 26, "Au 5d": 6, "Zn 3d": 1, "the rest": 67}, "states_at_the_fermi_level_per_eV_per_atom_of_its_element": {"Pt 5d": 0.19, "Au 5d": 0.095, "Zn 3d": 0.007}}, "structure": {"cell": {"a": 2.865, "c": 10.721}, "sites": [["Pt", "2g", 0, 0, 0.3377], ["Au", "1a", 0, 0, 0], ["Zn", "1d", 0.5, 0.5, 0.5], ["Zn", "2h", 0.5, 0.5, 0.1797]], "relaxed_in": "r²SCAN", "starting_structure": "a calculated one from the Alexandria database"}, "ground_state": {"method": "r²SCAN", "program": "our DFT code", "energy_above_hull_meV_per_atom": 8, "magnetic_order": "none"}, "notes_on_the_results": {"notes": ["Within 1.5 eV of the Fermi level the density of states, per eV and atom and averaged over about 0.1 eV, is highest (0.43) at the lower end of that range. Within 1.5 eV of the Fermi level it is lowest (0.22) at +0.55 eV.", "The rest of the states lies in shells that aren't named, such as most elements' outer s, or in no orbital, as between the atoms. At the Fermi level it is so large that the named shells are a poor description. Most metals' empty p shells aren't projected on, so their neighbours' counts and shares take in part of that weight."]}, "run_times": {"this_property": ["Our DFT code, r²SCAN single point with density of states (6 atoms, 576 k-points, 3,174-point k-mesh for the density of states): 35 s on 4 vCPUs (AMD EPYC)."]}}